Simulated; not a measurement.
{"formula": "C7H7NO2", "space_group": "P2_1", "property": "relaxed structure and formation energy", "method": {"name": "r²SCAN+rVV10", "program": "dft", "known_error": "On molecular and organic crystals with hydrogen in our tests, none with a Hubbard U, it put 14 formation energies 0.1 eV per atom below their measured enthalpies, and made volumes 5% too small, on average. Its competing phases and elements may have used any of our builds. Put on one zero, their energies agreed within 0.13 meV per atom in nine of ten, but about one magnetic run in fifty ended in another state."}, "notes": ["The hull is built from a list of measured and predicted phases of these elements, in the same method. Most of those were relaxed by a learned potential and then loosely by DFT, which in a few left the potential's cell as it was.", "The formation energy leaves out zero-point energy, which matters with so much hydrogen.", "The cohesive energy is relative to free atoms, and not to free molecules.", "An organic compound can lie far above the hull and still keep, since its bonds change only over high barriers.", "The groups are judged by their atoms' distances, and leave out bonds to metals.", "A label such as C1 counts that element's sites, in the structure's order.", "The formation energy is relative to graphite, H₂ molecules, O₂ molecules and N₂ molecules.", "Our list of phases has no other structure of this formula, so none was compared.", "In a crystal of molecules, the gap in r²SCAN+rVV10 was typically 35 to 45% narrower than by G₀W₀ in our tests."], "structure": {"cell": {"a": 3.672, "b": 13.637, "c": 5.926, "beta": 92.68}, "sites": [["C", "2a", 0.0011, 0, 0.4578], ["C", "2a", 0.0875, 0.6778, 0.4679], ["C", "2a", 0.1286, 0.581, 0.3989], ["C", "2a", 0.2803, 0.5649, 0.1913], ["C", "2a", 0.3351, 0.7388, 0.1447], ["C", "2a", 0.3843, 0.6442, 0.0638], ["C", "2a", 0.4452, 0.8268, 0.0157], ["H", "2a", 0.0333, 0.1936, 0.3722], ["H", "2a", 0.0636, 0.8576, 0.45], ["H", "2a", 0.2086, 0.8714, 0.9648], ["H", "2a", 0.3158, 0.491, 0.1304], ["H", "2a", 0.4148, 0.3064, 0.1355], ["H", "2a", 0.3783, 0.3737, 0.8774], ["H", "2a", 0.5079, 0.632, 0.9039], ["O", "2a", 0.048, 0.4124, 0.4538], ["O", "2a", 0.1434, 0.0145, 0.2787], ["N", "2a", 0.1864, 0.7543, 0.3456]], "relaxed_in": "r²SCAN+rVV10", "before_relaxation": {"source": "a measured one from the Crystallography Open Database", "space_group": "P2_1", "cell": {"a": 3.879, "b": 13.634, "c": 6.109, "beta": 90.51}, "sites": [["C", "2a", 0.0216, 0, 0.4633], ["C", "2a", 0.0802, 0.6752, 0.4593], ["C", "2a", 0.1119, 0.5791, 0.3942], ["C", "2a", 0.26, 0.5621, 0.192], ["C", "2a", 0.3345, 0.7339, 0.1479], ["C", "2a", 0.3724, 0.6393, 0.0713], ["C", "2a", 0.4505, 0.8203, 0.0202], ["H", "2a", 0.0207, 0.1878, 0.406], ["H", "2a", 0.0573, 0.8711, 0.4651], ["H", "2a", 0.2546, 0.8513, 0.9526], ["H", "2a", 0.2823, 0.4984, 0.1394], ["H", "2a", 0.392, 0.2993, 0.0908], ["H", "2a", 0.436, 0.366, 0.8838], ["H", "2a", 0.4753, 0.6284, 0.9366], ["O", "2a", 0.0195, 0.4126, 0.4514], ["O", "2a", 0.1535, 0.0152, 0.2911], ["N", "2a", 0.1857, 0.7513, 0.3408]]}}, "values": {"formation_energy_eV_per_atom": -0.297, "energy_above_hull_meV_per_atom": 169, "cohesive_energy_eV_per_atom": 5.05, "band_gap_eV": 3.77, "gap_is_direct": false, "least_direct_gap_eV": 3.82, "density_g_per_cm3": 1.54, "volume_Å3_per_atom": 8.72, "magnetic_order": "none", "covalent_groups_of_non_metals_per_formula_unit": {"C7H7NO2": 1}, "dimensions_of_bonding": 0, "is_polar": true, "nearest_neighbours_Å": {"H–O": 1.04, "C–H": 1.08, "C–O": 1.22, "C–N": 1.33, "C–C": 1.38}, "neighbours": {"C1": "2 O at 1.22 and 1.32 Å (124° apart) and 1 C at 1.49 Å", "C2": "1 H at 1.09 Å, 1 N at 1.33 Å and 1 C at 1.39 Å (N–C–C 123°)", "C3": "3 C (2 at 1.39 and 1 at 1.49 Å)", "C4 and C6": "1 H at 1.08 Å and 2 C at 1.38 to 1.39 Å (C–C–C 119 to 120°)", "C5": "1 N at 1.35 Å and 2 C at 1.39 and 1.49 Å", "C7": "3 H at 1.09 Å and 1 C at 1.49 Å", "H1, H3, H4, H5, H6 and H7": "1 C at 1.08 to 1.09 Å", "H2": "1 O at 1.04 Å, facing 1 N at 1.61 Å (O–H···N 165°)", "O1": "1 H at 1.04 Å and 1 C at 1.32 Å", "O2": "1 C at 1.22 Å", "N": "2 C at 1.33 and 1.35 Å (119° apart)"}, "lowest_mixture_of_other_formulas": [{"formula": "NH3·H2O", "space_group": "Pbca", "share_of_atoms": 0.412, "formation_energy_eV_per_atom": -0.675}, {"formula": "C", "share_of_atoms": 0.412}, {"formula": "H2O", "space_group": "R-3", "share_of_atoms": 0.176, "formation_energy_eV_per_atom": -1.067, "structure_is_from": "the Materials Project"}], "energy_above_that_mixture_meV_per_atom": 169}, "measured": ["Measured at an unlisted temperature: a = 3.879 Å, b = 13.634 Å, c = 6.109 Å and β = 90.51° (Pan et al., Acta Crystallographica E, 2011; COD 2231730). The relaxed volume is 8.2% smaller. In the measured cell, the relaxed fractional coordinates put every atom but H within 0.12 Å of its measured place, and every H within 0.31 Å. A measured place of H is often rough, above all where it was found with X-rays, which hardly see H and put it too near the atom that it is bonded to.", "Measured: volume 9.82 Å³/atom (150 K, diffraction).", "Measured: volume 9.50 Å³/atom (293 K, diffraction)."], "notes_on_the_results": {"notes": ["DFT reaches this structure both by itself and after a learned potential has taken the relaxation's first steps. No distortion of lower symmetry was looked for, except any that an order of spins or orbitals brings, so the crystal may be unstable against one.", "Its volume ends 8% smaller than in the measured structure from which it began. The calculation leaves out thermal and zero-point expansion.", "The strongest bonds, judged by their lengths, form separate C₇H₇O₂N groups, and the shortest contact between those is H–N at 1.61 Å. Between atoms other than H it is O–N at 2.63 Å.", "No moments survive from a start with parallel spins.", "The band gap is indirect, from a point near k = (0.25, 0, −0.07) to a point near k = (0.06, 0, 0.45). The least direct gap lies at a point near k = (0.06, 0, 0.44). Here k is in the reciprocal axes of the conventional cell."]}, "run_times": {"relaxation_and_ground_state": ["The learned potential PET-MAD, first guess at the structure, which DFT may not use (34 atoms): 26 s on 4 vCPUs (AMD EPYC).", "r²SCAN+rVV10 single point, 2 runs (34 atoms, 30 k-points, spin-polarised): 10 to 11 s each on 16 vCPUs (AMD EPYC).", "r²SCAN+rVV10 relaxation, 5 runs (34 atoms): from 7 s (24 k-points, 2 steps) to 28 s (30 k-points, 15 steps) on 16 vCPUs (AMD EPYC), summing to 72 s.", "r²SCAN+rVV10 single point with band energies, 3 runs (34 atoms, 30 k-points): from 10 s (bands at 20 k-points) to 11 s (bands at 26 k-points) on 16 vCPUs (AMD EPYC), summing to 32 s.", "Together these used 35 vCPU-minutes."]}}